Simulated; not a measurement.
{"formula": "K3YPu2S6", "space_group": "C2/m", "property": "band gap", "method": {"name": "HSE06, without phonons or spin–orbit coupling", "program": "dft", "known_error": "We have no test on such magnets, and in our tests on four magnetic dioxides of actinides HSE06 missed the measured gap by 0.3 eV on average."}, "notes": ["Whether the gap is direct is judged in the zone of the magnetic cell, which is 4 times as large as the crystal's primitive cell and folds its bands.", "Spin–orbit coupling, which is left out, splits a partly filled f shell, and may change this gap markedly.", "The remaining notes are on the crystal's structure and ground state.", "A partly filled 5f shell has several states in r²SCAN, and a calculation can end in one that is up to 0.1 eV per atom above the lowest, with another gap and another ranking of the magnetic orders.", "r²SCAN puts the filled 5f levels of plutonium too high and the empty ones too low, so the real gap may be much wider than r²SCAN's.", "r²SCAN+rVV10 can choose the wrong magnetic order, or give one to a crystal that really has none."], "caution": "The crystal's structure or ground state is in some doubt; see the notes after the results.", "structure": {"cell": {"a": 7.105, "b": 12.308, "c": 7.614, "beta": 108.06}, "sites": [["K", "2a", 0, 0, 0], ["K", "4g", 0, 0.3327, 0], ["Y", "2d", 0, 0.5, 0.5], ["Pu", "4h", 0, 0.1666, 0.5], ["S", "4i", 0.2403, 0, 0.7057], ["S", "8j", 0.2327, 0.3359, 0.7056]], "relaxed_in": "r²SCAN+rVV10", "starting_structure": "a calculated one from the Alexandria database"}, "values": {"band_gap_eV": 2.64, "gap_type": "indirect", "least_direct_gap_eV": 2.69, "band_gap_with_spin_orbit_eV": null}, "ground_state": {"method": "r²SCAN+rVV10", "program": "dft", "energy_above_hull_meV_per_atom": 0, "band_gap_eV": 0.9, "band_gap_with_spin_orbit_eV": 0.74, "magnetic_order": "antiferromagnetic"}, "notes_on_the_results": {"notes": ["HSE06 with spin–orbit coupling isn't set up here for magnets. The change that the coupling makes in r²SCAN+rVV10 would leave a gap of 2.48 eV, but what it does to this partly filled shell there needn't hold in HSE06.", "The remaining notes are on the crystal's structure and ground state.", "The ground state's moments on plutonium are the spins alone, without the orbital moments that spin–orbit coupling brings. The real moments on plutonium, and their order, may be quite different, or they may vanish.", "In its magnetic order, a distortion shifts atoms by up to 0.01 Å, which is averaged out in the structure that is given.", "The ground state's band edges weren't searched for again with spin–orbit coupling, so its gap with that may be too wide."]}, "run_times": {"this_property": ["HSE06 single point with band energies, with its SCF unconverged, 2 runs (48 atoms, 4 k-points, bands at 5 k-points, spin-polarised): 8.3 to 11 min each on 32 vCPUs (Intel Xeon).", "PBEsol+U single point, 2 runs (48 atoms, 3 k-points, spin-polarised): 75 s to 13 min each on 4 vCPUs (Intel Xeon).", "PBEsol+U search for the lowest filling of the orbitals (48 atoms, 3 k-points, spin-polarised, light settings): 3.7 min on 16 vCPUs (Intel Xeon).", "HSE06 single point with band energies (48 atoms, 4 k-points, bands at 5 k-points, spin-polarised): 54 min on 32 vCPUs (Intel Xeon).", "Together these used 41 vCPU-hours."]}}